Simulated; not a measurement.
{"formula": "Na2MnS3", "space_group": "C2/m", "property": "magnetic ground state among collinear orders", "method": {"name": "r²SCAN", "program": "dft", "known_error": "On insulators without a U in our tests, it told rightly whether a magnet has a net moment or is an antiferromagnet in 124 of 135, missed measured ordered moments by 0.4 μB on average, and gave an order to 9 of 22 that really have none. Its competing phases and elements may have used any of our builds. Put on one zero, their energies agreed within 0.13 meV per atom in nine of ten, but about one magnetic run in fifty ended in another state."}, "notes": ["The moments are spins alone, and a site's is that within a sphere whose radius is about 0.4 of its atom's shortest bond."], "caution": "Some of these results are doubtful; see the notes after them.", "values": {"magnetic_order": "antiferromagnetic", "kind_of_order_is_decided_in_this_method": true, "net_moment_μB_per_formula_unit": 0.0, "site_moments_μB": {"Mn": [3.05, -3.05]}, "list_of_orders": [{"order": "spins opposed in all of the Mn–Mn pairs at 3.66 Å, all at 3.70 Å, none at 6.78 Å and all at 6.81 Å", "energy_meV_per_magnetic_atom": -17.1}, {"order": "the ground state's order (spins opposed in all of the Mn–Mn pairs at 3.66 Å, all at 3.70 Å, all at 6.78 Å and none at 6.81 Å)", "energy_meV_per_magnetic_atom": -17.0}, {"order": "spins opposed in half of the Mn–Mn pairs at 3.66 Å, all at 3.70 Å, half at 6.78 Å and none at 6.81 Å", "energy_meV_per_magnetic_atom": -2.5}, {"order": "spins opposed in all of the Mn–Mn pairs at 3.66 Å, none at 3.70 Å, none at 6.78 Å and all at 6.81 Å", "energy_meV_per_magnetic_atom": -1.8}, {"order": "parallel spins", "energy_meV_per_magnetic_atom": 0}]}, "structure": {"cell": {"a": 6.344, "b": 11.012, "c": 6.825, "beta": 108.73}, "sites": [["Na", "2a", 0, 0, 0], ["Na", "2d", 0, 0.5, 0.5], ["Na", "4g", 0, 0.3462, 0], ["Mn", "4h", 0, 0.1678, 0.5], ["S", "4i", 0.1923, 0, 0.7037], ["S", "8j", 0.2406, 0.1899, 0.2967]], "relaxed_in": "r²SCAN", "starting_structure": "a calculated one from the Alexandria database"}, "ground_state": {"method": "r²SCAN", "program": "dft", "energy_above_hull_meV_per_atom": 12}, "notes_on_the_results": {"notes": ["By their coarse meshes of k-points, the list's energies can be several meV off.", "Spins are opposed in all of the Mn–Mn pairs at 3.65 Å and in all at 3.70 Å. The spins form alternating (010) layers, 1.8 to 3.7 Å apart.", "This is the lowest state found from 12 collinear starts. The list's distances and energies, per Mn, are from rougher runs with fewer k-points, on the structure relaxed from parallel spins. With the two compared states relaxed and with the full k-points, this state lies 18.2 meV per Mn below parallel spins. The order that is lowest in the list has no final run to set against this one, so the pattern of the opposed spins is in doubt. The list leaves out further states, from −1.4 up.", "Without a U, the gap in r²SCAN of a compound with moments on an open d shell can be several times too narrow."]}}